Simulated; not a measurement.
{"material": "amorphous Zr₆₀Ta₂₃Ge₁₇ oxide", "family": "optical oxide films and glasses", "design": {"base": "Zr", "second": "Ta", "second_percent": 23, "third": "Ge", "third_percent": 17, "fourth": null, "fourth_percent": 0}, "nominal_atomic_percent": {"Ge": 5.46, "O": 67.9, "Ta": 7.38, "Zr": 19.26}, "method": "One cell of this glass, which learned potentials quenched from the melt and DFT then relaxed. One cell's values scatter about the glass's. Springs kept the hot anions from pairing. So fast a quench leaves more disorder than a real glass has, and the composition may really crystallise or unmix. VASP then calculated the cells in r²SCAN+rVV10 at one k-point, without spin. A learned potential proposes how the ions follow a strain or a field, and directions in which it slides are pinned. That can leave one cell's modulus a fifth too high. The moduli are Voigt's averages, an upper bound. Neighbours are counted within 1.32 times the cation's usual distance to its three nearest anions, and their means are over the cations. The mean bond length averages each kind of bond's median. The formation energy is from the elements' crystals and molecules, with no correction. The electrons' responses are plain r²SCAN's. The spectrum is of independent electrons on a finer mesh, with the empty bands raised by HSE06's shift. Tauc's line is fitted where α is 30,000 to 200,000 per cm, and no gap is given where it ends well below the cells' lowest transitions. The index is at 633 nm, from ε∞ in a finite field, with that spectrum's dispersion.", "check_against_measurements": {"summary": "Against measurements on dense films and bulk glasses of oxides and oxynitrides, this method's mean error, and its root-mean-square error in a change, were: density 1% low and 5% (45 cases); Young's modulus 18% low and 21% (29 cases); index 1% high and 3% (34 cases); dielectric constant κ 3% low and 37% (76 cases); Tauc gap 13% low and 23% (31 cases, and 1 with no value). Over amorphous materials of all sorts, they were 1% high and 2% for 50 bond lengths, and 1% high and 13% for 53 coordination numbers. No formation energy or thermal conductivity was compared.", "properties": {"density": {"bar": "met", "least_change_taken_as_resolved": "12%"}, "Young's modulus": {"bar": "missed, with an error in a change of 21% (23% among films), against a bar of 11% and 64% for predicting no change", "least_change_taken_as_resolved": "26%"}, "refractive index": {"bar": "missed, with an error in a change of 4.1% among films, against a bar of 3.5% and 19% for predicting no change", "least_change_taken_as_resolved": "7%"}, "dielectric constant κ": {"bar": "missed, with an error in a change of 37% (45% among films), against a bar of 15% and 90% for predicting no change", "least_change_taken_as_resolved": "57%"}, "Tauc gap": {"bar": "missed, with an error in a change of 23%, against a bar of 9% and 39% for predicting no change", "least_change_taken_as_resolved": "26%"}, "mean bond length": {"bar": "missed, with an error in a change of 2.7% among films, against a bar of 2% and 22% for predicting no change", "least_change_taken_as_resolved": "4%"}, "mean coordination number": {"bar": "missed, with an error in a change of 13% (15% among films), against a bar of 10% and 69% for predicting no change", "least_change_taken_as_resolved": "17%"}}}, "known_limit": "In the comparison with measurements, five of nine films with much La or Zr had a calculated κ of 1.6 to 1.8 times the measured one, though two of LaLuO₃ had a third too little. So a rise in κ that comes from adding either may not be real.", "atoms_in_the_cell": {"Ge": 6, "O": 65, "Ta": 6, "Zr": 19}, "density_g_per_cm3": 5.699, "youngs_modulus_gpa": 103.822, "mean_coordination": 5.903, "mean_bond_length_angstrom": 2.068, "formation_energy_ev_per_atom": -3.136, "static_dielectric_constant": 19.953, "refractive_index": 2.083, "tauc_gap_ev": 4.94, "bulk_modulus_gpa": 81.498, "shear_modulus_gpa": 40.314, "electronic_dielectric_constant": 4.188, "hse06_gap_between_levels_at_gamma_ev": 4.813, "failures": [], "structure_from_the_learned_potential": {"cubic_cell_side_angstrom": 10.799, "positions_angstrom": {"Ge": [[7.795, 0.251, 0.202], [9.353, 1.844, 3.781], [2.724, 4.171, 0.12], [1.457, 7.399, 5.515], [2.155, 0.602, 10.092], [0.13, 8.279, 10.106]], "O": [[8.008, 0.308, 9.291], [0.771, 1.065, 0.232], [7.124, 5.738, 7.247], [0.916, 6.783, 9.713], [0.056, 9.369, 8.753], [8.978, 8.129, 2.953], [4.583, 5.65, 5.977], [0.84, 6.81, 1.677], [1.947, 1.2, 8.449], [9.7, 2.043, 5.432], [6.242, 6.463, 1.671], [3.035, 1.978, 2.772], [8.638, 5.822, 1.576], [5.581, 10.15, 8.309], [0.255, 10.791, 6.62], [1.781, 1.996, 4.929], [5.225, 0.865, 3.35], [10.237, 4.086, 6.82], [2.881, 4.304, 4.376], [6.268, 8.462, 0.055], [0.643, 9.621, 3.083], [8.321, 10.344, 6.324], [2.073, 8.182, 6.881], [10.104, 3.724, 0.943], [7.523, 3.133, 9.816], [3.081, 10.729, 5.997], [8.391, 5.509, 4.65], [5.173, 7.612, 4.227], [6.325, 5.879, 9.747], [2.006, 4.148, 1.731], [8.903, 1.451, 0.833], [6.643, 9.249, 2.512], [7.661, 8.152, 5.348], [0.108, 1.893, 2.838], [0.822, 9.234, 0.596], [10.044, 1.742, 8.407], [8.049, 8.519, 8.175], [3.811, 8.628, 0.983], [6.07, 0.444, 0.462], [8.827, 9.744, 0.802], [4.408, 2.294, 5.605], [9.627, 4.944, 9.443], [2.914, 5.661, 7.978], [5.914, 5.054, 3.879], [9.919, 6.467, 7.31], [2.431, 7.355, 4.093], [9.35, 7.448, 10.496], [0.123, 4.388, 4.068], [3.875, 2.872, 10.695], [4.945, 4.012, 8.148], [5.962, 3.443, 1.374], [2.725, 9.807, 9.39], [3.593, 6.467, 1.987], [4.368, 7.724, 9.447], [10.554, 7.557, 5.055], [1.246, 5.738, 6.016], [1.813, 3.504, 7.287], [1.292, 4.236, 9.957], [3.597, 0.47, 0.345], [8.154, 2.946, 3.239], [5.625, 7.768, 6.922], [9.08, 0.135, 3.406], [4.005, 5.357, 10.543], [3.493, 9.893, 3.468], [5.78, 10.148, 5.431]], "Ta": [[4.826, 7.017, 0.507], [5.324, 9.458, 3.753], [10.075, 5.408, 5.512], [1.521, 3.256, 3.356], [6.66, 9.345, 6.989], [3.531, 1.036, 4.552]], "Zr": [[7.853, 7.859, 1.363], [3.598, 3.914, 6.537], [4.766, 1.72, 1.582], [7.327, 4.569, 2.529], [4.007, 5.905, 3.82], [5.759, 3.918, 9.999], [9.262, 9.139, 4.518], [6.624, 6.404, 5.409], [2.013, 8.291, 2.201], [4.816, 6.266, 8.118], [9.452, 2.832, 10.115], [4.762, 9.737, 10.126], [9.383, 10.551, 7.986], [0.406, 2.119, 6.75], [0.922, 5.317, 8.153], [10.468, 5.592, 0.559], [8.379, 6.488, 8.593], [1.96, 10.077, 7.468], [10.529, 10.774, 1.699]]}}, "structure_relaxed_by_dft": {"cubic_cell_side_angstrom": 10.776, "positions_angstrom": {"Ge": [[7.773, 0.263, 0.189], [9.307, 1.842, 3.772], [2.733, 4.152, 0.096], [1.463, 7.366, 5.516], [2.127, 0.599, 10.071], [0.157, 8.264, 10.091]], "O": [[7.96, 0.259, 9.251], [0.739, 1.094, 0.223], [7.095, 5.73, 7.247], [0.95, 6.76, 9.734], [0.069, 9.358, 8.743], [8.962, 8.14, 2.944], [4.558, 5.647, 5.955], [0.82, 6.819, 1.744], [1.933, 1.189, 8.418], [9.664, 2.036, 5.42], [6.24, 6.462, 1.678], [3.024, 1.969, 2.769], [8.628, 5.829, 1.567], [5.539, 10.134, 8.275], [0.25, 10.753, 6.587], [1.77, 1.981, 4.914], [5.199, 0.846, 3.344], [10.199, 4.079, 6.808], [2.871, 4.28, 4.358], [6.265, 8.446, 0.036], [0.633, 9.614, 3.109], [8.294, 10.338, 6.305], [2.065, 8.124, 6.907], [10.104, 3.731, 0.996], [7.543, 3.112, 9.812], [3.059, 10.662, 5.966], [8.37, 5.505, 4.621], [5.165, 7.594, 4.209], [6.325, 5.858, 9.739], [2.021, 4.145, 1.714], [8.885, 1.457, 0.824], [6.627, 9.249, 2.482], [7.643, 8.143, 5.334], [0.098, 1.885, 2.833], [0.84, 9.235, 0.606], [10.016, 1.728, 8.388], [8.029, 8.487, 8.134], [3.828, 8.619, 0.986], [6.044, 0.461, 0.444], [8.813, 9.731, 0.792], [4.395, 2.285, 5.608], [9.62, 4.93, 9.448], [2.916, 5.64, 7.971], [5.895, 5.047, 3.87], [9.933, 6.461, 7.323], [2.438, 7.343, 4.095], [9.347, 7.444, 10.469], [0.116, 4.376, 4.05], [3.884, 2.849, 10.639], [4.944, 4.0, 8.111], [5.935, 3.451, 1.368], [2.713, 9.775, 9.377], [3.585, 6.444, 1.962], [4.361, 7.708, 9.424], [10.535, 7.521, 5.05], [1.259, 5.694, 5.996], [1.796, 3.494, 7.289], [1.278, 4.204, 9.938], [3.561, 0.469, 0.362], [8.102, 2.929, 3.224], [5.596, 7.757, 6.895], [9.04, 0.131, 3.388], [4.014, 5.338, 10.5], [3.463, 9.85, 3.419], [5.759, 10.129, 5.407]], "Ta": [[4.826, 6.997, 0.501], [5.305, 9.44, 3.722], [10.058, 5.395, 5.489], [1.513, 3.24, 3.33], [6.637, 9.337, 6.968], [3.521, 1.028, 4.555]], "Zr": [[7.846, 7.856, 1.351], [3.579, 3.914, 6.526], [4.756, 1.721, 1.577], [7.315, 4.578, 2.522], [3.994, 5.886, 3.801], [5.774, 3.887, 9.956], [9.258, 9.134, 4.521], [6.606, 6.395, 5.399], [2.021, 8.308, 2.22], [4.817, 6.252, 8.099], [9.492, 2.85, 10.115], [4.745, 9.721, 10.108], [9.364, 10.529, 7.963], [0.393, 2.121, 6.734], [0.92, 5.308, 8.145], [10.467, 5.601, 0.6], [8.372, 6.472, 8.586], [1.945, 10.032, 7.455], [10.491, 10.756, 1.7]]}}, "run_times": ["melt and quench on the learned potential PET-MAD-S 1.6 (with VASP's single points, to correct its pressure), 6 runs (96 to 100 atoms): 4,775 to 8,929 s each on 4 vCPUs (AMD EPYC).", "r²SCAN+rVV10 relaxation in VASP, 6 runs (96 to 100 atoms): 507 to 1,644 s each on 16 vCPUs (AMD EPYC, Intel Xeon).", "r²SCAN response to a field in VASP, 4 runs (96 to 100 atoms): 1,630 to 2,508 s each on 16 vCPUs (AMD EPYC).", "r²SCAN+rVV10 force constants in VASP, 4 runs (96 to 100 atoms): 799 to 892 s each on 16 vCPUs (AMD EPYC).", "r²SCAN+rVV10 elastic constants in VASP, 5 runs (96 to 100 atoms): 1,342 to 2,136 s each on 16 vCPUs (AMD EPYC, Intel Xeon).", "HSE06 levels in VASP, 4 runs (96 to 100 atoms): 209 to 382 s each on 16 vCPUs (AMD EPYC).", "r²SCAN optical spectrum in VASP, 4 runs (96 to 100 atoms): 562 to 1,004 s each on 16 vCPUs (AMD EPYC, Intel Xeon).", "r²SCAN+rVV10 elastic constants in VASP, with no result: 2,129 s on 16 vCPUs (AMD EPYC)."]}